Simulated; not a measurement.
{"formula": "LiCaRhF6", "space_group": "P-31c", "property": "spin–orbit splittings at the band edges", "method": {"name": "r²SCAN with spin–orbit coupling", "program": "dft", "known_error": "In our tests on 11 semiconductors with no atom heavier than tellurium, r²SCAN's split-off energies were typically 5% under the measured ones (in Carrier and Wei, arXiv:cond-mat/0403409), while its gaps are usually too narrow, and its spin splittings have had only one test against measurement (Sakano et al., arXiv:1205.3005)."}, "notes": ["The bands, and so the gap, were made self-consistent with spin–orbit coupling, with no atom moved.", "The crystal has an inversion, which with time reversal keeps every level twofold, so no band's spins are split.", "Coordinates of k are in the reciprocal axes of the conventional cell.", "The remaining notes are on the crystal's structure and ground state.", "In our tests on compounds of Rh, Ir, Pd, Pt or Au with oxygen or a halogen, the gap in r²SCAN was typically 30 to 50% narrower than HSE06's, which may itself be too wide."], "values": {"r²SCAN_gap_without_the_coupling_eV": 2.82, "r²SCAN_gap_with_the_coupling_eV": 2.7, "valence_top_at": "Γ", "conduction_bottom_at": "near k = (0.23, 0.23, 0.31)", "valence_spin_splitting_meV": 0, "valence_spin_splitting_coefficient_α_eV_Å": 0, "conduction_spin_splitting_meV": 0, "conduction_spin_splitting_coefficient_α_eV_Å": 0}, "structure": {"cell": {"a": 5.14, "c": 9.891}, "sites": [["Li", "2c", "1/3", "2/3", 0.25], ["Ca", "2b", 0, 0, 0], ["Rh", "2d", "2/3", "1/3", 0.25], ["F", "12i", 0.0054, 0.3539, 0.6387]], "relaxed_in": "r²SCAN", "starting_structure": "a guess, made by putting other elements into another crystal's structure, and relaxing or resizing it with learned potentials"}, "ground_state": {"method": "r²SCAN", "program": "dft", "energy_above_hull_meV_per_atom": 0, "magnetic_order": "none"}, "notes_on_the_results": {"notes": ["Without the coupling, neither edge is a threefold level that lies clear of the other bands, so no split-off energy is given."]}, "run_times": {"this_property": ["r²SCAN+SOC single point with band energies (18 atoms, 48 k-points, with a search for the band edges over many further k-points): 13 s on 16 vCPUs (AMD EPYC)."]}}